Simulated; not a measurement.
{"material": "monolayer MoSSe (Se side down) on Ti₂CCl₂", "family": "contacts to monolayer semiconductors", "design": {"channel": "Se-down-MoSSe", "contact": "Ti2CCl2", "face": null}, "system": "monolayer MoSSe (Se side down) on Ti₂CCl₂", "channel": "MoSSe (Se side down)", "contact": "Ti₂CCl₂", "contact_structure": "chlorine-ended MXene", "contact_face": "(0001)", "method": "One unstrained sheet on a slab of the contact, relaxed in r²SCAN+rVV10 by our DFT code, with 0.1 eV of Gaussian smearing, from a structure that the learned potential PET-MAD had chosen and relaxed. The free sheet's HSE06 band edges, with spin–orbit shifts from r²SCAN in VASP, are placed by the electrostatic potential at the sheet's innermost atoms. The values are the cells' weighted mean.", "check_against_measurements": {"summary": "Against published spectra of 18 monolayers on clean conductors (such as those of Bruix et al.), hole barriers were 0.20 eV off (root mean square, and 0.64 at worst), and the change from one channel to another 0.13 eV off, while three monolayer transistors' electron barriers (Xing et al. and Liu et al.) were 0.16 to 0.63 eV under the calculated ones. The change from one contact to another is much less sure: in those spectra it was 0.23 eV off, no better than predicting no change (0.20), and in devices, mostly of thicker flakes that were calculated as one sheet, it was 0.34 eV off against 0.42, a gain that rests on one laboratory's series, with only 5 of 14 large calculated changes measured at half their size or more. One more measured contact gave no result, as its relaxation didn't settle. A later comparison, with one spectrum each of MoSSe, WSSe, PtTe₂, phosphorene, arsenene and PbI₂ (such as that of Sakano et al.), was worse: their hole barriers were 0.38 eV off (0.73 for phosphorene), and a change of channel 0.41 eV, against 0.73 for predicting none. Beyond those, only the dichalcogenides of Mo and W, PtSe₂, InSe and GaSe were compared. The other properties, the metallic compounds and most of the other contacts weren't.", "properties": {"electron barrier": {"bar": "missed, with an error of 0.23 eV in a change of contact in spectra, against 0.20 for predicting no change, though it met the bar in devices and, over all the spectra, for a change of channel", "least_change_taken_as_resolved": "0.45 eV"}, "hole barrier": {"bar": "missed, with an error of 0.23 eV in a change of contact in spectra, against 0.20 for predicting no change, though it met the bar in devices and, over all the spectra, for a change of channel", "least_change_taken_as_resolved": "0.45 eV"}}, "failed": {"a barrier's change between two contacts, against spectra": "an error in a change of 0.23 eV, against a bar of 0.40 and 0.20 for predicting no change, though it beat that against devices"}}, "limits": "This is an ideal, clean and static contact to an undoped sheet, unlike a metal that is evaporated straight onto one. The free sheet's edges are moved rigidly, which leaves out the contact's screening of the gap and the mixing of their states. Barriers read from transistors can be far lower. Only pure Fe, Co and Ni have spin, and no charge density wave is looked for, though a contact's free top layer can relax into one. The sheet can shift one thin slab's work function by up to about 0.3 eV.", "notes": ["its edges are moved with the potential at its middle, so once carriers enter a band that lies on one side, the barriers can be off by about 0.3 eV"], "definitions": "The electron barrier is the sheet's conduction edge less the Fermi level, and the hole barrier the Fermi level less its valence edge. The spacing is between the two facing planes of atoms. The work of separation parts the two without letting either relax.", "free_sheet": {"structure": "Janus 2H", "lattice_A": [3.237, 3.237], "ionisation_energy_eV": 5.588, "electron_affinity_eV": 3.641}, "values": {"electron_barrier_eV": 1.111, "hole_barrier_eV": 0.836, "work_function_of_slab_underside_eV": 4.621, "vacuum_level_change_on_adding_sheet_eV": 0.876, "rigid_work_of_separation_J_per_m2": 0.303, "spacing_between_outer_planes_A": 3.29}, "cells": [{"contact_thickness": "2 layers", "contact_strains": [0.0068, 0.0068], "area_A2": 9.07, "weight": 0.828, "values": {"electron_barrier_eV": 1.16, "hole_barrier_eV": 0.788, "work_function_of_slab_underside_eV": 4.662, "vacuum_level_change_on_adding_sheet_eV": 0.883, "rigid_work_of_separation_J_per_m2": 0.307, "spacing_between_outer_planes_A": 3.257}, "largest_force_eV_per_A": 0.017, "structure_from_learned_potential": {"cell_A": [[3.237, 0.0, 0.0], [-1.618, 2.803, 0.0], [0.0, 0.0, 34.864]], "symbols": ["Mo", "S", "Se", "Cl", "Ti", "C", "Ti", "Cl", "Cl", "Ti", "C", "Ti", "Cl"], "positions_A": [[1.612, -0.954, 26.335], [1.611, 0.915, 27.864], [1.613, 0.916, 24.653], [-0.0, -0.001, 21.252], [1.619, 0.934, 19.589], [-0.0, 1.868, 18.488], [-0.001, 0.002, 17.379], [1.618, 0.934, 15.726], [0.0, 0.0, 12.531], [1.618, 0.934, 10.871], [0.0, 1.869, 9.767], [0.0, 0.0, 8.658], [1.618, 0.934, 7.0]]}, "structure_after_dft": {"cell_A": [[3.237, 0.0, 0.0], [-1.618, 2.803, 0.0], [0.0, 0.0, 34.864]], "symbols": ["Mo", "S", "Se", "Cl", "Ti", "C", "Ti", "Cl", "Cl", "Ti", "C", "Ti", "Cl"], "positions_A": [[1.616, -0.945, 26.171], [1.616, 0.924, 27.694], [1.616, 0.924, 24.48], [-0.0, -0.0, 21.223], [1.618, 0.934, 19.557], [0.0, 1.868, 18.475], [0.0, -0.0, 17.394], [1.618, 0.934, 15.727], [0.0, 0.0, 12.627], [1.618, 0.934, 10.959], [0.0, 1.869, 9.878], [0.0, 0.0, 8.797], [1.618, 0.934, 7.128]]}}, {"contact_thickness": "2 layers", "contact_strains": [-0.0327, -0.0327], "area_A2": 108.87, "weight": 0.172, "values": {"electron_barrier_eV": 0.88, "hole_barrier_eV": 1.067, "work_function_of_slab_underside_eV": 4.424, "vacuum_level_change_on_adding_sheet_eV": 0.841, "rigid_work_of_separation_J_per_m2": 0.284, "spacing_between_outer_planes_A": 3.447}, "largest_force_eV_per_A": 0.017, "structure_from_learned_potential": {"cell_A": [[0.0, 11.212, 0.0], [-9.71, -5.606, 0.0], [0.0, 0.0, 35.276]], "symbols": ["Mo", "S", "Se", "Mo", "S", "Se", "Mo", "S", "Se", "Mo", "S", "Se", "Mo", "S", "Se", "Mo", "S", "Se", "Mo", "S", "Se", "Mo", "S", "Se", "Mo", "S", "Se", "Mo", "S", "Se", "Mo", "S", "Se", "Mo", "S", "Se", "Cl", "Cl", "Cl", "Cl", "Cl", "Cl", "Cl", "Cl", "Cl", "Cl", "Cl", "Cl", "Cl", "Ti", "Ti", "Ti", "Ti", "Ti", "Ti", "Ti", "Ti", "Ti", "Ti", "Ti", "Ti", "Ti", "C", "C", "C", "C", "C", "C", "C", "C", "C", "C", "C", "C", "C", "Ti", "Ti", "Ti", "Ti", "Ti", "Ti", "Ti", "Ti", "Ti", "Ti", "Ti", "Ti", "Ti", "Cl", "Cl", "Cl", "Cl", "Cl", "Cl", "Cl", "Cl", "Cl", "Cl", "Cl", "Cl", "Cl", "Cl", "Cl", "Cl", "Cl", "Cl", "Cl", "Cl", "Cl", "Cl", "Cl", "Cl", "Cl", "Cl", "Ti", "Ti", "Ti", "Ti", "Ti", "Ti", "Ti", "Ti", "Ti", "Ti", "Ti", "Ti", "Ti", "C", "C", "C", "C", "C", "C", "C", "C", "C", "C", "C", "C", "C", "Ti", "Ti", "Ti", "Ti", "Ti", "Ti", "Ti", "Ti", "Ti", "Ti", "Ti", "Ti", "Ti", "Cl", "Cl", "Cl", "Cl", "Cl", "Cl", "Cl", "Cl", "Cl", "Cl", "Cl", "Cl", "Cl"], "positions_A": [[-9.814, 4.353, 26.748], [-9.817, 6.223, 28.276], [-9.817, 6.226, 25.066], [-6.579, 4.352, 26.747], [-6.581, 6.221, 28.276], [-6.577, 6.222, 25.063], [-8.198, 7.156, 26.746], [-8.2, 9.025, 28.273], [-8.199, 9.024, 25.06], [-9.818, 9.958, 26.743], [-9.815, 11.826, 28.273], [-9.812, 11.829, 25.06], [-4.96, 7.153, 26.747], [-4.964, 9.021, 28.276], [-4.957, 9.018, 25.063], [-6.58, 9.955, 26.744], [-6.582, 11.824, 28.274], [-6.578, 11.822, 25.06], [-8.196, 12.761, 26.744], [-8.197, 14.628, 28.275], [-8.194, 14.634, 25.062], [-1.722, 7.154, 26.746], [-1.723, 9.022, 28.276], [-1.718, 9.025, 25.068], [-3.343, 9.955, 26.749], [-3.346, 11.826, 28.276], [-3.344, 11.822, 25.069], [-4.964, 12.759, 26.747], [-4.963, 14.629, 28.275], [-4.963, 14.628, 25.063], [-1.727, 12.762, 26.748], [-1.726, 14.632, 28.274], [-1.729, 14.631, 25.062], [-3.345, 15.563, 26.746], [-3.342, 17.432, 28.275], [-3.339, 17.432, 25.062], [-0.004, -0.009, 21.535], [-0.744, 3.012, 21.542], [-2.985, 0.863, 21.531], [-5.231, -1.287, 21.541], [-7.471, -3.453, 21.546], [-1.5, 6.035, 21.546], [-3.732, 3.881, 21.546], [-5.975, 1.728, 21.545], [-8.218, -0.432, 21.546], [-2.25, 9.056, 21.534], [-4.488, 6.902, 21.548], [-6.726, 4.739, 21.548], [-8.972, 2.583, 21.544], [-7.967, 6.037, 19.847], [-8.713, -2.156, 19.848], [-1.244, 1.294, 19.841], [-3.488, -0.86, 19.841], [-5.728, -3.017, 19.848], [-9.464, 0.862, 19.848], [-1.992, 4.312, 19.847], [-4.233, 2.159, 19.845], [-6.475, 0.004, 19.847], [-0.501, 9.486, 19.842], [-2.743, 7.33, 19.846], [-4.981, 5.176, 19.85], [-7.223, 3.02, 19.849], [-9.209, -3.881, 18.71], [-0.249, 4.743, 18.712], [-2.489, 2.588, 18.709], [-4.732, 0.435, 18.709], [-6.971, -1.723, 18.712], [-0.999, 7.76, 18.71], [-3.238, 5.605, 18.713], [-5.479, 3.452, 18.713], [-7.72, 1.295, 18.713], [-1.743, -0.431, 18.706], [-3.985, 8.625, 18.71], [-6.224, 6.469, 18.713], [-8.466, 4.312, 18.711], [0.0, 0.002, 17.57], [-0.746, 3.021, 17.571], [-2.989, 0.866, 17.569], [-5.23, -1.29, 17.571], [-7.469, -3.447, 17.572], [-1.496, 6.038, 17.572], [-3.736, 3.884, 17.572], [-5.978, 1.729, 17.572], [-8.217, -0.428, 17.573], [-2.243, 9.057, 17.57], [-4.483, 6.901, 17.572], [-6.723, 4.746, 17.573], [-8.965, 2.589, 17.572], [-7.967, 6.037, 15.88], [-8.714, -2.156, 15.88], [-1.245, 1.294, 15.88], [-3.486, -0.862, 15.88], [-5.726, -3.019, 15.88], [-9.461, 0.862, 15.88], [-1.992, 4.312, 15.88], [-4.233, 2.156, 15.88], [-6.473, 0.0, 15.88], [-0.498, 9.487, 15.88], [-2.739, 7.331, 15.88], [-4.98, 5.175, 15.88], [-7.22, 3.019, 15.88], [0.0, 0.0, 12.666], [-0.747, 3.019, 12.666], [-2.988, 0.862, 12.666], [-5.228, -1.294, 12.666], [-7.469, -3.45, 12.666], [-1.494, 6.037, 12.666], [-3.735, 3.881, 12.666], [-5.975, 1.725, 12.666], [-8.216, -0.431, 12.666], [-2.241, 9.056, 12.666], [-4.482, 6.9, 12.666], [-6.722, 4.744, 12.666], [-8.963, 2.587, 12.666], [-7.967, 6.037, 10.971], [-8.714, -2.156, 10.971], [-1.245, 1.294, 10.971], [-3.486, -0.862, 10.971], [-5.726, -3.019, 10.971], [-9.461, 0.862, 10.971], [-1.992, 4.312, 10.971], [-4.233, 2.156, 10.971], [-6.473, 0.0, 10.971], [-0.498, 9.487, 10.971], [-2.739, 7.331, 10.971], [-4.98, 5.175, 10.971], [-7.22, 3.019, 10.971], [-9.212, -3.881, 9.833], [-0.249, 4.744, 9.833], [-2.49, 2.587, 9.833], [-4.73, 0.431, 9.833], [-6.971, -1.725, 9.833], [-0.996, 7.762, 9.833], [-3.237, 5.606, 9.833], [-5.477, 3.45, 9.833], [-7.718, 1.294, 9.833], [-1.743, -0.431, 9.833], [-3.984, 8.625, 9.833], [-6.224, 6.468, 9.833], [-8.465, 4.312, 9.833], [0.0, 0.0, 8.695], [-0.747, 3.019, 8.695], [-2.988, 0.862, 8.695], [-5.228, -1.294, 8.695], [-7.469, -3.45, 8.695], [-1.494, 6.037, 8.695], [-3.735, 3.881, 8.695], [-5.975, 1.725, 8.695], [-8.216, -0.431, 8.695], [-2.241, 9.056, 8.695], [-4.482, 6.9, 8.695], [-6.722, 4.744, 8.695], [-8.963, 2.587, 8.695], [-7.967, 6.037, 7.0], [-8.714, -2.156, 7.0], [-1.245, 1.294, 7.0], [-3.486, -0.862, 7.0], [-5.726, -3.019, 7.0], [-9.461, 0.862, 7.0], [-1.992, 4.312, 7.0], [-4.233, 2.156, 7.0], [-6.473, 0.0, 7.0], [-0.498, 9.487, 7.0], [-2.739, 7.331, 7.0], [-4.98, 5.175, 7.0], [-7.22, 3.019, 7.0]]}, "structure_after_dft": {"cell_A": [[0.0, 11.212, 0.0], [-9.71, -5.606, 0.0], [0.0, 0.0, 35.276]], "symbols": ["Mo", "S", "Se", "Mo", "S", "Se", "Mo", "S", "Se", "Mo", "S", "Se", "Mo", "S", "Se", "Mo", "S", "Se", "Mo", "S", "Se", "Mo", "S", "Se", "Mo", "S", "Se", "Mo", "S", "Se", "Mo", "S", "Se", "Mo", "S", "Se", "Cl", "Cl", "Cl", "Cl", "Cl", "Cl", "Cl", "Cl", "Cl", "Cl", "Cl", "Cl", "Cl", "Ti", "Ti", "Ti", "Ti", "Ti", "Ti", "Ti", "Ti", "Ti", "Ti", "Ti", "Ti", "Ti", "C", "C", "C", "C", "C", "C", "C", "C", "C", "C", "C", "C", "C", "Ti", "Ti", "Ti", "Ti", "Ti", "Ti", "Ti", "Ti", "Ti", "Ti", "Ti", "Ti", "Ti", "Cl", "Cl", "Cl", "Cl", "Cl", "Cl", "Cl", "Cl", "Cl", "Cl", "Cl", "Cl", "Cl", "Cl", "Cl", "Cl", "Cl", "Cl", "Cl", "Cl", "Cl", "Cl", "Cl", "Cl", "Cl", "Cl", "Ti", "Ti", "Ti", "Ti", "Ti", "Ti", "Ti", "Ti", "Ti", "Ti", "Ti", "Ti", "Ti", "C", "C", "C", "C", "C", "C", "C", "C", "C", "C", "C", "C", "C", "Ti", "Ti", "Ti", "Ti", "Ti", "Ti", "Ti", "Ti", "Ti", "Ti", "Ti", "Ti", "Ti", "Cl", "Cl", "Cl", "Cl", "Cl", "Cl", "Cl", "Cl", "Cl", "Cl", "Cl", "Cl", "Cl"], "positions_A": [[-9.811, 4.356, 26.628], [-9.813, 6.226, 28.15], [-9.817, 6.228, 24.939], [-6.578, 4.355, 26.624], [-6.578, 6.224, 28.146], [-6.576, 6.224, 24.931], [-8.196, 7.16, 26.624], [-8.197, 9.028, 28.144], [-8.198, 9.026, 24.928], [-9.816, 9.96, 26.619], [-9.812, 11.827, 28.144], [-9.812, 11.83, 24.928], [-4.957, 7.155, 26.624], [-4.962, 9.023, 28.148], [-4.955, 9.02, 24.934], [-6.578, 9.958, 26.621], [-6.581, 11.826, 28.145], [-6.578, 11.825, 24.929], [-8.194, 12.764, 26.62], [-8.194, 14.63, 28.148], [-8.194, 14.638, 24.931], [-1.721, 7.155, 26.624], [-1.72, 9.023, 28.15], [-1.717, 9.027, 24.941], [-3.341, 9.956, 26.63], [-3.344, 11.828, 28.15], [-3.344, 11.824, 24.943], [-4.964, 12.762, 26.625], [-4.961, 14.631, 28.147], [-4.963, 14.63, 24.931], [-1.725, 12.765, 26.629], [-1.723, 14.635, 28.147], [-1.73, 14.631, 24.932], [-3.343, 15.565, 26.624], [-3.339, 17.433, 28.147], [-3.338, 17.432, 24.93], [0.0, -0.008, 21.477], [-0.74, 3.015, 21.485], [-2.982, 0.865, 21.474], [-5.23, -1.285, 21.483], [-7.468, -3.452, 21.491], [-1.497, 6.037, 21.49], [-3.729, 3.883, 21.491], [-5.972, 1.729, 21.489], [-8.216, -0.43, 21.493], [-2.248, 9.058, 21.475], [-4.486, 6.904, 21.491], [-6.723, 4.74, 21.493], [-8.968, 2.583, 21.487], [-7.966, 6.036, 19.787], [-8.712, -2.156, 19.788], [-1.242, 1.293, 19.782], [-3.486, -0.861, 19.781], [-5.727, -3.018, 19.788], [-9.462, 0.862, 19.788], [-1.991, 4.312, 19.788], [-4.232, 2.158, 19.786], [-6.474, 0.002, 19.788], [-0.499, 9.485, 19.783], [-2.741, 7.33, 19.786], [-4.979, 5.175, 19.79], [-7.221, 3.019, 19.789], [-9.209, -3.881, 18.674], [-0.248, 4.743, 18.676], [-2.489, 2.588, 18.674], [-4.731, 0.434, 18.673], [-6.971, -1.724, 18.676], [-0.997, 7.76, 18.674], [-3.237, 5.605, 18.676], [-5.478, 3.451, 18.676], [-7.719, 1.294, 18.676], [-1.742, -0.431, 18.671], [-3.984, 8.624, 18.674], [-6.223, 6.469, 18.676], [-8.464, 4.312, 18.674], [0.001, -0.0, 17.562], [-0.746, 3.019, 17.563], [-2.988, 0.864, 17.561], [-5.229, -1.293, 17.563], [-7.468, -3.45, 17.564], [-1.494, 6.036, 17.564], [-3.735, 3.882, 17.564], [-5.976, 1.726, 17.564], [-8.216, -0.431, 17.564], [-2.241, 9.055, 17.562], [-4.482, 6.899, 17.564], [-6.722, 4.744, 17.564], [-8.963, 2.587, 17.563], [-7.967, 6.037, 15.864], [-8.714, -2.156, 15.864], [-1.245, 1.294, 15.864], [-3.486, -0.862, 15.864], [-5.726, -3.019, 15.864], [-9.461, 0.862, 15.864], [-1.992, 4.312, 15.864], [-4.233, 2.156, 15.864], [-6.473, 0.0, 15.864], [-0.498, 9.487, 15.864], [-2.739, 7.331, 15.864], [-4.98, 5.175, 15.864], [-7.22, 3.019, 15.864], [0.0, 0.0, 12.748], [-0.747, 3.019, 12.748], [-2.988, 0.862, 12.748], [-5.228, -1.294, 12.748], [-7.469, -3.45, 12.748], [-1.494, 6.037, 12.748], [-3.735, 3.881, 12.748], [-5.975, 1.725, 12.748], [-8.216, -0.431, 12.748], [-2.241, 9.056, 12.748], [-4.482, 6.9, 12.748], [-6.722, 4.744, 12.748], [-8.963, 2.587, 12.748], [-7.967, 6.037, 11.049], [-8.714, -2.156, 11.049], [-1.245, 1.294, 11.049], [-3.486, -0.862, 11.049], [-5.726, -3.019, 11.049], [-9.461, 0.862, 11.049], [-1.992, 4.312, 11.049], [-4.233, 2.156, 11.049], [-6.473, 0.0, 11.049], [-0.498, 9.487, 11.049], [-2.739, 7.331, 11.049], [-4.98, 5.175, 11.049], [-7.22, 3.019, 11.049], [-9.212, -3.881, 9.937], [-0.249, 4.744, 9.937], [-2.49, 2.587, 9.937], [-4.73, 0.431, 9.937], [-6.971, -1.725, 9.937], [-0.996, 7.762, 9.937], [-3.237, 5.606, 9.937], [-5.477, 3.45, 9.937], [-7.718, 1.294, 9.937], [-1.743, -0.431, 9.937], [-3.984, 8.625, 9.937], [-6.224, 6.468, 9.937], [-8.465, 4.312, 9.937], [0.0, 0.0, 8.826], [-0.747, 3.019, 8.826], [-2.988, 0.862, 8.826], [-5.228, -1.294, 8.826], [-7.469, -3.45, 8.826], [-1.494, 6.037, 8.826], [-3.735, 3.881, 8.826], [-5.975, 1.725, 8.826], [-8.216, -0.431, 8.826], [-2.241, 9.056, 8.826], [-4.482, 6.9, 8.826], [-6.722, 4.744, 8.826], [-8.963, 2.587, 8.826], [-7.967, 6.037, 7.126], [-8.714, -2.156, 7.126], [-1.245, 1.294, 7.126], [-3.486, -0.862, 7.126], [-5.726, -3.019, 7.126], [-9.461, 0.862, 7.126], [-1.992, 4.312, 7.126], [-4.233, 2.156, 7.126], [-6.473, 0.0, 7.126], [-0.498, 9.487, 7.126], [-2.739, 7.331, 7.126], [-4.98, 5.175, 7.126], [-7.22, 3.019, 7.126]]}}], "notes_on_the_results": {"notes": ["the sheet is polar, so its ionisation energy and affinity are those of the side that faces the contact; on the free sheet's far side the vacuum level differs from that side's by +0.74 eV, in r²SCAN"]}, "run_times": ["starting structure from the learned potential PET-MAD, 2 runs (13 to 166 atoms): 21 to 51 s each on 16 vCPUs (AMD EPYC).", "r²SCAN+rVV10 relaxation in our DFT code (13 atoms): 83 s on 16 vCPUs (Intel Xeon).", "r²SCAN+rVV10 single point in our DFT code (13 atoms): 86 s on 16 vCPUs (Intel Xeon).", "r²SCAN+rVV10 single points on the whole and its two parts in our DFT code (13 atoms): 31 s on 16 vCPUs (Intel Xeon).", "r²SCAN+rVV10 relaxation in our DFT code (166 atoms): 807 s on 60 vCPUs (AMD EPYC).", "r²SCAN+rVV10 single point in our DFT code (166 atoms): 411 s on 60 vCPUs (AMD EPYC).", "r²SCAN+rVV10 single points on the whole and its two parts in our DFT code (166 atoms): 176 s on 60 vCPUs (AMD EPYC)."]}